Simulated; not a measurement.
{"formula": "LiBi(CO3)2", "space_group": "R-3", "property": "effective masses", "method": {"name": "r²SCAN without spin–orbit coupling or phonons, as the bare bands' conductivity masses, averaged over each edge's carriers at 300 K", "program": "The DFT code and BoltzTraP2 26.3.1"}, "notes": ["A carrier's mass is the harmonic mean over directions.", "The distance to the next band is the least at one k-point, among the states within 0.1 eV of the edge.", "Spin–orbit coupling on its heavy atoms can change the masses markedly.", "Coordinates of k are in the reciprocal axes of the conventional cell.", "The remaining notes are on the crystal's structure and ground state.", "With spin–orbit coupling a gap in r²SCAN is usually too narrow, so it needn't be nearer the real one than the gap without."], "caution": "Some of these results are doubtful; see the notes after them.", "structure": {"cell": {"a": 4.887, "c": 15.904}, "sites": [["Li", "3a", 0, 0, 0], ["Bi", "3b", 0, 0, 0.5], ["C", "6c", 0, 0, 0.2541], ["O", "18f", 0.0391, 0.2806, 0.7467]], "relaxed_in": "r²SCAN", "starting_structure": "a calculated one, made by putting other elements into a structure from the Materials Project or the Crystallography Open Database and relaxing it with the learned potential PET-OMat"}, "values": {"electron_mass_mₑ": 1.6, "electron_masses_by_direction_mₑ": {"in the ab plane": 1.1, "along c": 6.2}, "electron_density_of_states_mass_mₑ": 4.3, "effective_density_of_conduction_states_at_300_K_per_cm3": 2.3e+20, "conduction_bottom_at": "zone-boundary point k = (0.5, 0, 0.5)", "distance_to_the_next_conduction_band_eV": 0.66, "hole_mass_mₑ": 3.2, "hole_masses_by_direction_mₑ": {"in the ab plane": 2.3, "along c": 14}, "hole_density_of_states_mass_mₑ": 15, "effective_density_of_valence_states_at_300_K_per_cm3": 1.5e+21, "valence_top_at": "near k = (0.16, 0.18, 1.44)", "distance_to_the_next_valence_band_eV": 0.67}, "ground_state": {"method": "r²SCAN", "program": "dft", "energy_above_hull_meV_per_atom": 0, "magnetic_order": "none"}, "notes_on_the_results": {"notes": ["The remaining notes are on the crystal's structure and ground state.", "Without spin–orbit coupling, a wide gap in r²SCAN of an oxide of Bi is typically within about 10% of the measured edge of absorption."], "on_the_method": {"known_error": "We have no test on bands as narrow as its holes', whose masses depend strongly on the functional, and whose real carriers often hop as small polarons."}}, "run_times": {"this_property": ["r²SCAN single point with band energies, 2 runs (10 atoms, 98 k-points): 5 s (bands at 1 k-point) and 9 s (bands at 114 k-points) on 4 vCPUs (AMD EPYC).", "r²SCAN single point with band energies, 4 runs (10 atoms, 98 k-points): from 7 s (bands at 273 k-points) to 9 s (bands at 320 k-points) on 16 vCPUs (AMD EPYC), summing to 33 s.", "BoltzTraP2, band interpolation and Boltzmann transport (10 atoms, 2 bands, 646 irreducible k-points): 9 s on 4 vCPUs (Intel Xeon).", "Together these used 10 vCPU-minutes."]}}